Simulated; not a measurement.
{"formula": "Ag2ZnGeSe4", "space_group": "I-4", "property": "point defect", "of": {"defect": "Mn on Zn's site"}, "method": {"name": "HSE06 supercell at one k-point, with the atoms held where r²SCAN left them after a search in PBEsol, and corrected for its size", "program": "VASP 6.6.1, with our DFT code for the band gap and the permittivities, and pydefect 0.10.1 for the correction", "known_error": "Twelve levels of V to Ni in five semiconductors, none an oxide or halide, lay 0.2 eV too near the valence band on average and up to 0.75."}, "notes": ["Charges from +3 to −3 were calculated, in a supercell of 48 atoms whose images lie 11.0 Å apart. There, at one mean-value k-point, away from Γ, VASP relaxed 40 defect structures with PBEsol, and then, with r²SCAN, the best at each charge that the defect held. A relaxation stops, often at its first step in the second functional, once it is predicted to gain under 4 meV more in the first or 8 meV in the second, and that gain is counted. One that runs out of steps may have up to 50 meV left. The size correction (after Kumagai and Oba) uses a static permittivity of 11.1 to 11.2 by axis.", "Where Mn has a partly filled d or f shell, its levels are less sure, since its structures and spins come from semilocal functionals, and a hybrid too can misplace such a shell.", "Only the nearest neighbours are listed, so longer bonds may be left out.", "The remaining notes are on the crystal's structure and ground state.", "r²SCAN puts Cu's and Ag's filled d levels too high, so such a compound's gap is typically 0.6 to 1.1 eV too narrow, and can close."], "structure": {"cell": {"a": 6.005, "c": 11.012}, "sites": [["Ag", "2a", 0, 0, 0], ["Ag", "2c", 0, 0.5, 0.25], ["Zn", "2b", 0, 0, 0.5], ["Ge", "2d", 0, 0.5, 0.75], ["Se", "8g", 0.2171, 0.2576, 0.6261]], "relaxed_in": "r²SCAN", "starting_structure": "a guess, made by putting other elements into another crystal's structure, and relaxing or resizing it with learned potentials"}, "values": {"host_band_gap_eV": 1.26, "stable_charges": [0], "transition_levels": []}, "ground_state": {"method": "r²SCAN", "program": "our DFT code", "energy_above_hull_meV_per_atom": 0, "magnetic_order": "none"}, "notes_on_the_results": {"notes": ["VASP then ran HSE06 on three of the defect's structures and on the perfect cell, with the atoms held. Those are the states that were stable in r²SCAN or might become so, with any other spin that lay lowest in PBEsol but that neither of the two could hold, and the hybrid hasn't tested any other charge. The valence-band top is the perfect cell's highest level, moved by r²SCAN's step from its k-point to the true top, and the gap of 1.3 eV is HSE06's by our DFT code.", "The defect is neutral at every Fermi level, with no level found in the gap. No positive state was found to be stable in the gap (though the crossing (+1/0) lies only 0.19 eV inside the valence band). No negative state was found to be stable in the gap.", "Counting from the valence-band top, the study from r²SCAN's energies, in the same gap, has no level in the gap.", "At a charge of 0, with five unpaired electrons and 97% of the atoms' spin on one Mn, it has 4 Se at 2.52 Å, where Zn had 4 Se at 2.45 Å.", "In HSE06 some of the charge is in a band at a charge of +3, so that state is left out."]}, "run_times": {"this_property": ["Our DFT code, r²SCAN single point (8 atoms, 4×4×4 k-mesh): 9 s on 4 vCPUs (AMD EPYC).", "Our DFT code, HSE06 single point with band energies (8 atoms, 75 k-points, bands at 2 k-points): 84 s on 16 vCPUs (AMD EPYC).", "Our DFT code, r²SCAN single point with band energies (8 atoms, 5×5×5 k-mesh, bands at 4 k-points): 14 s on 4 vCPUs (AMD EPYC).", "Our DFT code, r²SCAN DFPT Γ-point phonons, permittivity and Born charges with their ground state (8 atoms, 200 k-points, further k-points of its own for the field's response): 1.9 min on 16 vCPUs (AMD EPYC).", "pydefect, finite-size charge corrections, 47 runs: 2 to 3 s each on 4 vCPUs, summing to 96 s.", "Its runs, timed or not, include those on the perfect crystal, and the semilocal search for the defect's structures."]}}